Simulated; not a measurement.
{"material": "amorphous As₄₂S₅₈", "nominal_atomic_percent": {"As": 42.0, "S": 58.0}, "how_its_cells_were_made": "A learned potential (a NEP) cooled 6 melts of about 100 atoms (starting temperature 1200 K) at 0.7 K/ps, under 0.3 GPa, and another, PET-MAD, annealed them. VASP, in r²SCAN+rVV10 without spin, then relaxed each glass's atoms and volume at 0 K. The melts were cooled under a load, which was chosen to bring six trial glasses near their measured densities. So fast a quench leaves more disorder than a real glass has, and the composition may really crystallise or unmix.", "cell": "Number 2 of 6. One cell's values scatter about the glass's.", "atoms_in_the_cell": {"As": 42, "S": 58}, "structure": {"method": "A learned potential's quench, last relaxed in r²SCAN+rVV10 by our DFT code.", "cubic_cell_side_angstrom": 13.766, "positions_angstrom": {"As": [[5.08, 7.57, 11.58], [2.55, 8.4, 1.02], [0.65, 4.53, 10.32], [4.27, 0.8, 6.87], [1.2, 13.36, 6.1], [5.12, 6.94, 2.32], [13.27, 0.5, 4.43], [7.59, 5.55, 10.46], [9.6, 2.34, 13.37], [11.31, 6.93, 7.05], [4.72, 11.34, 6.23], [12.64, 12.37, 1.66], [9.16, 10.71, 6.81], [2.09, 7.72, 9.69], [13.75, 2.89, 2.09], [4.08, 5.01, 8.16], [5.26, 12.44, 2.72], [11.35, 9.54, 12.29], [7.61, 11.48, 2.4], [7.6, 4.7, 1.94], [5.36, 4.28, 4.55], [10.77, 12.29, 9.0], [5.92, 8.09, 6.34], [13.17, 9.81, 6.81], [10.93, 4.52, 10.87], [10.63, 8.72, 1.55], [13.35, 13.72, 10.6], [8.12, 8.0, 12.9], [2.77, 9.67, 5.67], [3.3, 0.86, 0.92], [13.46, 9.89, 4.23], [6.6, 12.2, 10.31], [8.11, 0.63, 3.43], [0.67, 5.74, 1.01], [2.32, 1.67, 11.72], [13.52, 10.81, 12.42], [6.65, 0.51, 12.79], [7.17, 1.56, 8.44], [9.05, 3.46, 6.72], [12.18, 4.27, 5.61], [8.67, 7.87, 4.75], [2.64, 2.15, 8.23]], "S": [[5.85, 0.84, 2.97], [5.89, 4.92, 6.9], [3.59, 9.08, 10.75], [11.71, 7.7, 13.6], [3.81, 12.59, 7.91], [5.52, 4.03, 1.81], [10.97, 6.13, 4.93], [4.31, 12.59, 0.65], [12.2, 12.62, 12.3], [7.52, 1.84, 6.19], [0.17, 10.71, 0.89], [11.79, 4.82, 7.79], [8.99, 2.8, 1.76], [4.11, 2.27, 13.05], [8.5, 7.91, 1.39], [5.72, 9.98, 7.68], [1.93, 3.97, 1.76], [0.48, 2.52, 4.3], [1.55, 0.29, 13.33], [10.29, 9.41, 5.25], [13.49, 7.57, 6.89], [7.57, 13.1, 8.43], [10.6, 12.48, 6.72], [1.51, 10.32, 7.43], [12.62, 4.88, 2.09], [11.87, 1.39, 10.09], [1.09, 7.39, 2.5], [12.76, 5.89, 11.09], [6.13, 9.14, 12.83], [7.25, 5.91, 12.71], [6.55, 7.44, 9.74], [11.98, 11.53, 3.66], [7.55, 4.92, 4.24], [7.88, 12.32, 4.48], [7.72, 2.46, 12.1], [6.7, 9.05, 4.39], [5.3, 0.18, 10.98], [13.02, 11.94, 9.11], [8.06, 12.63, 11.98], [3.0, 0.52, 5.07], [0.75, 3.26, 12.19], [8.07, 7.6, 6.94], [10.77, 2.53, 5.49], [4.11, 6.16, 4.19], [8.68, 13.29, 1.53], [9.7, 6.37, 10.24], [3.71, 6.47, 0.56], [2.32, 5.92, 11.07], [0.71, 1.19, 7.67], [2.62, 3.89, 6.8], [10.01, 10.12, 8.85], [9.18, 2.56, 8.81], [4.13, 9.04, 2.49], [10.42, 4.44, 13.07], [1.71, 10.92, 4.09], [0.65, 13.51, 2.64], [10.36, 10.6, 0.28], [3.16, 7.07, 7.76]]}}, "density": {"method": "The volume that VASP's r²SCAN+rVV10 gave after the learned potential's quench.", "known_error": "It was about 4% under the measured density in 32 chalcogenide glasses and films.", "g_per_cm3": 3.19}, "thermal_conductivity": {"method": "Calculated by the harmonic theory of Allen and Feldman, in r²SCAN+rVV10 without spin, by our plane-wave PAW DFT code. That relaxed the cell's atoms again at its volume, to 0.003 eV/Å, and found its force constants by perturbation theory, at 300 eV and Γ. They were interpolated to 4×4×4 wavevectors. The long-ranged forces of the Born charges are left out in this cell, where the filled and empty levels at that k-point, which may be a defect's, lie within 0.5 eV, and the levels there are smeared by 0.05 eV. A mode's diffusivity sums its couplings to the others by the heat flux, and we gave that sum's delta function a Gaussian's standard deviation of 0.56 meV, which is four spacings of the lower half of the modes. The modes have Bose–Einstein statistics, and the structure is frozen at every temperature. Anharmonicity, the long free paths of sound waves, any electrons' heat and a film's interfaces are left out.", "known_error": "It usually reads low, and it failed its check on changes. For about 35 chalcogenide glasses and films at room temperature, it gave a median of about 0.75 of the measured value, and 0.6 to 1.15 for eight in ten. Most bulk selenides read about 0.7, as did Ge₂Sb₂Te₅, the best-measured film, while one laboratory's films and two Te-rich glasses mostly read high. It followed the changes among bulk Ge–Ga–Se glasses, but among like tellurides it did worse than assuming none. Other temperatures are unchecked, and many such glasses soften or crystallise below 600 K.", "cautions": ["Some of these results are doubtful; see the notes after them."], "at_300_k_w_per_m_k": 0.184, "along_x_y_and_z_at_300_k_w_per_m_k": [0.209, 0.171, 0.174], "by_temperature_w_per_m_k": {"100 K": 0.152, "150 K": 0.168, "200 K": 0.177, "250 K": 0.182, "300 K": 0.184, "400 K": 0.188, "500 K": 0.189, "600 K": 0.19}, "notes_on_the_results": {"cautions": ["In this cell, some interpolated modes away from Γ are imaginary, and are left out."]}}, "run_times": ["r²SCAN+rVV10 relaxation, perturbation theory and Allen–Feldman sums in our DFT code (100 atoms): 526 s on 16 vCPUs (AMD EPYC)."]}